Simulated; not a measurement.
{"formula": "La2Rh4PtSb3", "space_group": "P-4m2", "property": "Bader charges", "method": {"name": "r²SCAN, with Bader's analysis of the density", "program": "our DFT code", "known_error": "In our tests on over 100 crystals, our DFT code's and VASP's mean charges of an element differed by 0.01 e in the median, and by about 0.3 e at most, in perchlorates, where our DFT code's match a calculation with all the electrons."}, "notes": ["Sites are numbered by element in the order of the structure's list, and are given only where an element's atoms differ by 0.05 e or more.", "A Bader charge is not an oxidation state: in a salt it's usually smaller, and in an alloy it also counts how the atoms share the space.", "Our own script averages the atoms' charges, and gives any maximum of the density on a bond between two like atoms of a non-metal or metalloid to those atoms.", "Electrons between the atoms, as in an electride, count as an atom's unless the density has a maximum there.", "The values leave out spin–orbit coupling."], "values": {"mean_charges_e": {"La": 1.58, "Rh": -0.67, "Pt": -0.82, "Sb": 0.12}, "charges_of_unlike_sites_e": {"Rh1": -0.55, "Rh2": -0.55, "Rh3": -0.8}, "mean_basin_volumes_Å3": {"La": 21.3, "Rh": 20.0, "Pt": 21.8, "Sb": 21.5}}, "structure": {"cell": {"a": 4.226, "c": 11.71}, "sites": [["La", "2g", 0, 0.5, 0.2733], ["Rh", "1a", 0, 0, 0], ["Rh", "1b", 0.5, 0.5, 0], ["Rh", "2g", 0, 0.5, 0.6542], ["Pt", "1c", 0.5, 0.5, 0.5], ["Sb", "1d", 0, 0, 0.5], ["Sb", "2g", 0, 0.5, 0.8711]], "relaxed_in": "r²SCAN", "starting_structure": "a calculated one from the Alexandria database"}, "ground_state": {"method": "r²SCAN", "program": "our DFT code", "energy_above_hull_meV_per_atom": 51, "magnetic_order": "none"}, "run_times": {"this_property": ["Our DFT code, r²SCAN single point with Bader charges (10 atoms, 432 k-points): 34 s on 4 vCPUs (AMD EPYC)."]}}